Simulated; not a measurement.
{"formula": "Ag2MgP2S6", "space_group": "C2/c", "property": "lattice thermal conductivity", "of": {"temperature_K": 600}, "method": {"name": "the phonons' Boltzmann equation with three-phonon, four-phonon and isotope scattering, and wave-like tunnelling between branches, on forces from r²SCAN+rVV10", "program": "The DFT code, phono3py 4.13 and FourPhonon 1.3, with our own scripts for the force constants", "known_error": "In our tests near 300 K, some in PBEsol, crystals that were too anharmonic for this method or had imaginary modes came out at 0.3 to 4 times the measured value."}, "notes": ["The crystal is taken as perfectly ordered, and any mixing of its elements on one kind of site, as in a solid solution, would usually lower the conductivity, and greatly if their masses differ widely.", "An element's sites are numbered in the order in which the structure lists them.", "Wavevectors q are in the reciprocal axes of the conventional cell.", "The remaining notes are on the crystal's structure and ground state.", "r²SCAN+rVV10 puts Cu's and Ag's filled d levels too high, so such a compound's gap is typically 0.6 to 1.1 eV too narrow, and can close."], "caution": "Some of these results are doubtful; see the notes after them.", "structure": {"cell": {"a": 6.327, "b": 10.947, "c": 13.342, "beta": 98.8}, "sites": [["Ag", "8f", 0.0412, 0.0821, 0.3651], ["Mg", "4e", 0, 0.4176, 0.25], ["P", "8f", 0.0302, 0.2507, 0.835], ["S", "8f", 0.0648, 0.4169, 0.6198], ["S", "8f", 0.1483, 0.1126, 0.618], ["S", "8f", 0.1508, 0.2768, 0.1226]], "relaxed_in": "r²SCAN+rVV10", "starting_structure": "a calculated one from the Materials Project"}, "values": {"conductivity_W_per_m_K": null}, "ground_state": {"method": "r²SCAN+rVV10", "program": "dft", "energy_above_hull_meV_per_atom": 0, "magnetic_order": "none"}, "notes_on_the_results": {"notes": ["The conductivity isn't settled, since at 600 K the calculated widths of its phonons are on average 11.8% of their frequencies, and we trust this perturbation theory only up to 8%. Without four-phonon scattering, whose calculated rates are unsure once they are so high, the mean width would be 4.6%. The fitted force constants give no imaginary phonon.", "Much of the heat would pass by tunnelling between modes, which this method overestimates in a crystal of weakly bound layers, chains or molecules. The solution itself came to 0.79 W/(m K), as a mean over directions. That and the figures below may be far off, and count as no values. In our tests, crystals that were too anharmonic mostly came out at 0.4 to 0.9 times their measured conductivities, but CuI at 4 times. The force constants were fitted to the forces in 70 randomly displaced supercells, with Born charges found by perturbation theory with r²SCAN.", "By direction, the solution came to 1.03 W/(m K) along a, 0.99 along b and 0.37 along c, and its principal values are 0.35, 0.99 and 1.03. The lowest lies 1° from the normal to a and b. The lowest isn't settled, since much of it is tunnelling between modes, which this method overestimates across weakly bound layers or chains.", "The heat capacity is 1.92 MJ/(m³ K). In displacements as large as classical thermal motion's, the cubic forces are 25% of the harmonic ones. The strongest bonds set that figure, which says little of a loosely held atom. Over all the modes, most of which carry little heat, the phonons' widths are on average 11.8% of their frequencies, and would be 4.6% without four-phonon scattering. Four-phonon collisions make 34% of the scattering of those that carry the heat.", "Half of the heat is carried by phonons below 38 cm⁻¹, and nine tenths below 144, in a spectrum that reaches 585 and whose widest gap runs from 455 to 543. Half is carried by free paths of over 10 nm, in modes that hold 0.51% of the heat capacity. Half is carried by phonons that are faster than 2.1 km/s, and half by those that live longer than 4.4 ps. These medians follow whichever modes still carry the heat, so more scattering can raise them.", "By frequency, in steps of 25 cm⁻¹ from zero, the shares of the heat are 14, 56, 10, 3, 2, 7, 1, 1 and 1%, with 5% above 225. By branch, counted from the lowest at each wavevector, the first 6 carry 6, 5, 23, 12, 13 and 12%, and the other 60 together 30%.", "These are the 8 modes with the largest shares of the heat on this mesh of 270 wavevectors, each with its number of equivalent wavevectors, its frequency, speed and lifetime, and their joint share: branch 3 at q = (1/9, 1/5, 1/3), ×4, 28 cm⁻¹, 2.4 km/s, 24 ps, 5.0%; branch 3 at q = (1/9, 1/5, −1/3), ×4, 27 cm⁻¹, 2.5 km/s, 17 ps, 4.4%; branch 5 at q = (1/9, 0, −1/3), ×2, 33 cm⁻¹, 4.1 km/s, 8.7 ps, 3.7%; branch 6 at q = (1/9, 0, 0), ×2, 33 cm⁻¹, 4.2 km/s, 8.7 ps, 2.9%; branch 2 at q = (0, 1/5, 0), ×2, 18 cm⁻¹, 2.8 km/s, 18 ps, 2.8%; branch 6 at q = (0, 1/5, 0), ×2, 34 cm⁻¹, 5.1 km/s, 5.4 ps, 2.8%; branch 1 at q = (0, 0, 1/3), ×2, 12 cm⁻¹, 1.3 km/s, 50 ps, 2.7%; branch 3 at q = (1/9, 1/5, 0), ×4, 25 cm⁻¹, 2.7 km/s, 10 ps, 2.7%. The modes nearest Γ also stand for the longer waves that the mesh misses, so their shares, and those of the lowest frequencies, depend on the mesh. The four-phonon rates are sampled at random, so the lifetime and share of a mode that is scattered mostly that way can be far off.", "It would be 85% higher without four-phonon scattering, the same with one isotope of each element, and the same by relaxation times. The rise without four-phonon scattering is more than those collisions' share suggests, partly since it rests on modes with little other scattering, which are sampled coarsely. Tunnelling between modes gives 32% of it, or 0.26 W/(m K), which is left out of the shares of the heat above. Our own correction for the longest sound waves, which phono3py's mesh samples poorly, gives 9% of the conductivity. In grains of 100 nm, whose walls scatter every phonon, it is 0.70 W/(m K), or 89% as much. That includes 0.26 W/(m K) of tunnelling, which was calculated again with the walls' scattering added to the modes' widths. Of the heat in those grains, tunnelling aside, half is carried below 44 cm⁻¹ and nine tenths below 148, and the lowest three branches carry 29%. Tunnelling isn't calculated again for the mean values without four-phonon scattering and with one isotope of each element, but is held at 0.26 W/(m K).", "By the fitted force constants, the lowest optical mode at Γ is 23 cm⁻¹, moving the atoms mostly along c, with 99% of its kinetic energy on Ag; and the lowest mode of the waves that double the cell, at q = (0, 0, 1/2), is 17 cm⁻¹, with 47% of its kinetic energy on Ag, 37% on S (12% on S2 and 12% on S1) and 12% on P. Under 40 cm⁻¹ the fit can be off by tens of cm⁻¹, and can hide a weak instability. A mode can be low because its atoms are heavy, so these shares needn't show which atom is held most loosely.", "At 600 K its phonons are strongly damped. Heat then also shifts their frequencies, which is left out, and can change the value by a third or more.", "A separate calculation of its harmonic spectrum, by frozen waves, found no imaginary mode at its own wavevectors.", "The remaining notes are on the crystal's structure and ground state.", "The crystal's relaxation moved far from the starting structure."]}, "run_times": {"this_property": ["Drawing of randomly displaced supercells: 2 s on 4 vCPUs (Intel Xeon).", "r²SCAN+rVV10 single point, 74 runs: from 9 s (66 atoms, 6 k-points) to 2.9 min (110 atoms, 12 k-points) on 16 vCPUs, summing to 41 min.", "r²SCAN DFPT permittivity and Born charges with their ground state (22 atoms, 32 k-points, further k-points of its own for the field's response): 72 s on 4 vCPUs (AMD EPYC 9R45).", "phono3py and FourPhonon, phonon Boltzmann transport with three-phonon scattering and randomly sampled four-phonon processes, after a fit of force constants to given forces (22 atoms, 270 three-phonon q-points): 6.9 min on 16 vCPUs (AMD EPYC).", "Together these used 13 vCPU-hours."]}}